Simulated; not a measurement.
{"formula": "TlV2Br6", "space_group": "C2/m", "property": "magnetic ground state among collinear orders", "method": {"name": "r²SCAN+U+rVV10 (U = 1 eV on V)", "program": "dft", "known_error": "On oxides and halides with a U in our tests, it told rightly whether a magnet has a net moment or is an antiferromagnet in 158 of 184, missed measured ordered moments by 0.3 μB on average, and gave an order to 10 of 11 that really have none. Its competing phases and elements may have used any of our builds. Put on one zero, their energies agreed within 0.13 meV per atom in nine of ten, but about one magnetic run in fifty ended in another state."}, "notes": ["The moments are spins alone, and a site's is that within a sphere whose radius is about 0.4 of its atom's shortest bond.", "A label such as Br1 counts that element's sites, in the structure's order.", "The values with spin–orbit coupling rest on a further run, with no atom moved and the spins started along c. All the others leave it out.", "The polarisation is averaged over about 0.1 eV.", "With a U, an order of the d orbitals can distort a crystal far more than it really does."], "caution": "Some of these results are doubtful; see the notes after them.", "values": {"magnetic_order": "ferromagnetic", "kind_of_order_is_decided_in_this_method": false, "net_moment_μB_per_formula_unit": 5.0, "magnetisation_T": 0.21, "site_moments_μB": {"V": 2.27, "Br1": -0.03, "Br2": -0.03}, "spin_polarisation_at_fermi_level_percent": 100, "whole_band_gap_of_the_insulating_spin_eV": 3.71, "with_spin_orbit": {"sizes_of_spin_moments_μB": {"V": 2.27}, "net_spin_moment_μB_per_formula_unit": 5.0}, "without_it_on_the_same_k_points": {"sizes_of_spin_moments_μB": {"V": 2.27}, "net_spin_moment_μB_per_formula_unit": 5.0}, "list_of_orders": [{"order": "parallel spins", "energy_meV_per_magnetic_atom": 0}, {"order": "spins opposed in none of the V–V pairs at 3.88 Å, none at 3.91 Å and all at 6.97 Å", "energy_meV_per_magnetic_atom": 3.2}, {"order": "spins opposed in half of the V–V pairs at 3.88 Å, none at 3.91 Å and all at 6.97 Å", "energy_meV_per_magnetic_atom": 16.5}, {"order": "spins opposed in half of the V–V pairs at 3.88 Å, none at 3.91 Å and none at 6.97 Å", "energy_meV_per_magnetic_atom": 17.0}, {"order": "spins opposed in all of the V–V pairs at 3.88 Å, none at 3.91 Å and none at 6.97 Å", "energy_meV_per_magnetic_atom": 35}]}, "structure": {"cell": {"a": 6.761, "b": 11.636, "c": 6.967, "beta": 90.99}, "sites": [["Tl", "2a", 0, 0, 0], ["V", "4h", 0, 0.3318, 0.5], ["Br", "4i", 0.3785, 0, 0.2839], ["Br", "8j", 0.1894, 0.1865, 0.713]], "relaxed_in": "r²SCAN+U+rVV10 (U = 1 eV on V)", "starting_structure": "a calculated one from the Alexandria database"}, "ground_state": {"method": "r²SCAN+U+rVV10", "program": "dft", "energy_above_hull_meV_per_atom": 38}, "notes_on_the_results": {"notes": ["By their coarse meshes of k-points, the list's energies can be several meV off.", "The crystal's relaxation began in space group P-31m with 9 atoms in the primitive cell, and didn't keep that symmetry.", "The magnetic order is undecided, since the lowest states are too close to rank with confidence. One of them has opposed spins and no net moment, and the values are for another.", "This is the lowest state found from 13 collinear starts. The list's distances and energies, per V, are from rougher runs with fewer k-points, on the structure relaxed from parallel spins. With the two compared states relaxed and with the full k-points, the best other state lies 3.0 meV per V higher. The list leaves out further states, from +19.4 up.", "The electrons with a U may settle in several states, and this is the lowest that a search found in this cell. The orbitals with a U have less symmetry than the starting structure, and the atoms were free to follow. A run that starts from free atoms' orbitals, with high parallel spins, ends instead in another metallic state. That lies 8 meV per atom above the lowest state that a search of the orbitals finds, with both on a starting guess that a learned potential had relaxed and DFT hadn't.", "It is a half-metal, with its gap in the minority spin.", "The crystal comes out as a metal with its U, which suits insulators: a U favours moments, and an order of charges or orbitals that would open a gap can be missed."]}}